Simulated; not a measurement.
{"formula": "Ba2N2Te", "space_group": "C2/m", "property": "refractive index and optical absorption", "method": {"name": "r²SCAN+rVV10 by independent particles, moved to HSE06's gap, without excitons, local fields, phonons or spin–orbit coupling", "program": "dft", "known_error": "We have no test on magnets, and in our tests on 54 other crystals with direct gaps over 1.2 eV, it missed the refractive index measured below the gap by 3% on average."}, "notes": ["The onsets share the error of HSE06's gap. We have no test on such magnets, and in our tests on 44 magnetic insulators of 3d metals HSE06 missed the measured gap by 0.7 eV on average.", "The remaining notes are on the crystal's structure and ground state.", "r²SCAN+rVV10 can choose the wrong magnetic order, or give one to a crystal that really has none."], "caution": "The crystal's structure or ground state is in some doubt; see the notes after the results.", "structure": {"cell": {"a": 8.045, "b": 4.528, "c": 8.226, "beta": 112.98}, "sites": [["Ba", "4i", 0.2207, 0, 0.7149], ["N", "4i", 0.4464, 0, 0.537], ["Te", "2a", 0, 0, 0]], "relaxed_in": "r²SCAN+rVV10", "starting_structure": "a calculated one from the Alexandria database"}, "values": {"refractive_index_at_long_wavelengths": 2.7, "electronic_permittivity": 7.27, "refractive_index_at_589_nm": 2.58, "refractive_index_at_589_nm_by_polarisation": {"along b": 2.69, "nearly perpendicular to the bc plane": 2.68, "at 4° from c": 2.61}, "birefringence_at_long_wavelengths": 0.781, "birefringence_at_589_nm": 0.083, "abbe_number": null, "onset_of_direct_absorption_at_1_per_μm_eV": 1.48, "onset_above_band_gap_eV": 0.23, "onset_of_direct_absorption_at_10_per_μm_eV": 1.51, "direct_absorption_at_589_nm_per_μm": 34, "efficiency_of_an_ideal_solar_cell_0.5_μm_thick_by_direct_absorption_percent": 26.0}, "ground_state": {"method": "r²SCAN+rVV10", "program": "dft", "energy_above_hull_meV_per_atom": 60, "magnetic_order": "antiferromagnetic"}, "notes_on_the_results": {"notes": ["Every transition is moved up by 0.75 eV, which makes the least direct gap 1.48 eV, as in HSE06. The band gap in HSE06 is 1.25 eV, and without phonons nothing is absorbed between the two.", "The transition across r²SCAN+rVV10's least direct gap is allowed: its Kane energy 2|p|²/m is 1.01 eV, as a mean over polarisations.", "Some polarisation reaches 1 per μm at 1.48 eV, and at 1.76 eV all of them do, a spread of 0.29 eV. The first polarisation lies at 4° from a and the last nearly perpendicular to the ab plane, 90° apart.", "Up to 8 eV, the mean ε₂, smoothed by 0.1 eV, has peaks of 9.4 at 2.0 eV, 4.8 at 3.6 eV, 6.3 at 6.4 eV and 6.3 at 7.6 eV.", "Light of 589 nm lies above the direct gap, so the index there is the real part of a complex one, which we haven't tested and which can change fast with the wavelength. The mean index doesn't rise from 656 nm to 486, where it is 3.45 and 1.54, so it has no Abbe number.", "Sunlight (AM1.5G) offers 37.6 mA/cm² above the band gap of 1.25 eV, of which a film 500 nm thick on a mirror, with no reflection at its front, absorbs 29.8 by direct transitions. With only the radiative loss of a perfect absorber with that gap, a film's efficiency would be 26.0%. That is as uncertain as the absorption near the edge.", "The shift exceeds the gap that it corrects, so the strength of the absorption near the edge is uncertain. Where that absorption is strong, the index is uncertain too, even at long wavelengths. In a magnet one shift for all transitions is crude, and those within an ion's own shell, which colour many such crystals, are missing. If p, d or f levels of Te form a band edge, spin–orbit coupling mixes them, which can shrink the spread between polarisations.", "The remaining notes are on the crystal's structure and ground state.", "In r²SCAN+rVV10, a gap as narrow as this crystal's is often half the real one, or less."]}, "run_times": {"this_property": ["HSE06 single point with band energies (10 atoms, 30 k-points, bands at 6 k-points, spin-polarised): 17 s on 16 vCPUs (AMD EPYC).", "r²SCAN+rVV10 single point with independent-particle optics (10 atoms, 144 k-points, 116 bands, k·p interpolation between the k-points, spin-polarised): 34 s on 16 vCPUs (AMD EPYC).", "r²SCAN+rVV10 single point with independent-particle optics (10 atoms, 144 k-points, 1 k-point for the optics, 36 empty bands, spin-polarised): 23 s on 16 vCPUs (AMD EPYC).", "Together these used 20 vCPU-minutes."]}}